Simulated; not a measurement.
{"material": "amorphous Nd₂O₃ on GaN", "family": "amorphous insulators on GaN and silicon carbide", "design": {"channel": "GaN", "host": "Nd", "guest": null, "share": 0.5, "nitrogen": 0}, "what": "one periodic stack of amorphous Nd₂O₃ and GaN(0001), with two interfaces", "formula": "Ga120Nd40H18N120O69", "method": "Quenched from the melt with the learned potential PET-MAD, and partly relaxed in r²SCAN (our DFT code) with the channel's inner planes held. The barriers use this stack's line-up, HSE06 edges for the channel, and dielectric-dependent PBE0 edges for the vibrating glass. The channel is two mirrored halves, whose backs are capped with hydrogen and face each other across a gap.", "check_against_measurements": {"summary": "Barriers for holes were compared with 18 photoemission values from three groups, mostly of simple oxides on GaN. A change of insulator within one group's values was 0.63 eV off, against 1.03 eV for predicting no change, but among the metal oxides alone it was hardly better than predicting no change. Barriers for electrons failed the same check (1.6 eV off, no better than no change), and oxynitrides, the interface's own dipole and the other properties are unchecked.", "properties": {"barrier for holes": {"bar": "missed, with an error in a change of 0.63 eV, where 0.5 was allowed and predicting no change gives 1.03", "least_change_taken_as_resolved": "0.65 eV"}}, "failed": {"barrier for electrons": "an error in a change of 1.63 eV, against a bar of 0.50 and 1.60 for predicting no change"}}, "known_limit": "Against 12 measured cases on GaN and SiC, ten of this method's conduction edges were within about 0.8 eV, as often high as low. MgO's was about 3 eV too low, and that of an oxide of Al and Ti 1.5 eV too high. So a change in the barrier for electrons between insulators was no better than predicting none. Where our DFT code holds a lanthanide's 4f shell in the core, it uses pslibrary's PAW files with an added f projector. That projector was set by agreement with VASP, so a repeat in VASP isn't wholly independent.", "caveats": ["The learned potential treated Nd as La. DFT has Nd with its 4f shell in the core, so the edges leave out any 4f levels.", "By our own rule, a cell is partly crystallised if its cations' strongest Bragg peak is over half a perfect crystal's. Glassy ones have 0.15 to 0.4 of it, and some lie between.", "The hybrid's gaps of these glasses can miss those of real films by about 2 eV either way. Silica's is 9.9 eV against a measured 8.9 (Afanas'ev and Stesmans, 2000), and MgO's barriers on GaN are 2.3 eV for holes and 0.1 for electrons, against a measured 1.2 and 2.8 (Supardan and colleagues, 2019)."], "quench_ps": 13.8, "partly_crystallised": false, "strongest_bragg_peak_of_the_cations": 0.366, "barriers_ev": {"electrons": 1.398, "holes": 0.4}, "r2scan_gap_at_one_k_point_ev": 1.742, "largest_force_left_ev_angstrom": 0.47, "structure_from_learned_potential": {"lattice_angstrom": [[9.567, 5.524, 0.0], [-9.567, 5.524, 0.0], [0.0, 0.0, 48.815]], "sites_fractional": [["Ga", 0.995, 0.4964, 0.5678], ["Ga", 0.1862, 0.8357, 0.5692], ["Ga", 0.008, 0.0011, 0.5763], ["Ga", 0.1687, 0.3397, 0.5761], ["Ga", 0.3359, 0.6836, 0.573], ["Ga", 0.3377, 0.1672, 0.5757], ["Ga", 0.504, 0.5007, 0.5784], ["Ga", 0.6616, 0.8265, 0.5752], ["Ga", 0.4846, 0.9829, 0.5717], ["Ga", 0.6672, 0.3292, 0.5776], ["Ga", 0.8368, 0.6694, 0.5752], ["Ga", 0.8215, 0.1498, 0.576], ["N", 0.1616, 0.6582, 0.5589], ["N", 0.3366, 0.0085, 0.5582], ["N", 0.1707, 0.1726, 0.563], ["N", 0.3366, 0.5094, 0.5641], ["N", 0.5054, 0.8325, 0.5586], ["N", 0.5035, 0.3348, 0.5632], ["N", 0.6684, 0.6641, 0.5622], ["N", 0.8359, 0.9925, 0.5625], ["N", 0.6585, 0.1572, 0.5631], ["N", 0.8296, 0.4979, 0.5616], ["N", 0.0115, 0.8345, 0.5624], ["N", 0.9923, 0.326, 0.5632], ["Ga", 0.1671, 0.666, 0.519], ["Ga", 0.3347, 0.0029, 0.5193], ["Ga", 0.1675, 0.1669, 0.5224], ["Ga", 0.335, 0.5013, 0.5226], ["Ga", 0.5016, 0.8335, 0.5198], ["Ga", 0.5006, 0.3339, 0.5227], ["Ga", 0.6658, 0.6659, 0.5222], ["Ga", 0.8334, 0.9983, 0.5222], ["Ga", 0.6658, 0.1662, 0.5222], ["Ga", 0.8304, 0.4997, 0.521], ["Ga", 0.0003, 0.8338, 0.5216], ["Ga", 0.9993, 0.3302, 0.5213], ["N", 0.0, 0.5, 0.5085], ["N", 0.1667, 0.8333, 0.5085], ["N", 0.0, 0.0, 0.5085], ["N", 0.1667, 0.3333, 0.5085], ["N", 0.3333, 0.6667, 0.5085], ["N", 0.3333, 0.1667, 0.5085], ["N", 0.5, 0.5, 0.5085], ["N", 0.6667, 0.8333, 0.5085], ["N", 0.5, 0.0, 0.5085], ["N", 0.6667, 0.3333, 0.5085], ["N", 0.8333, 0.6667, 0.5085], ["N", 0.8333, 0.1667, 0.5085], ["Ga", 0.0, 0.5, 0.4684], ["Ga", 0.1667, 0.8333, 0.4684], ["Ga", 0.0, 0.0, 0.4684], ["Ga", 0.1667, 0.3333, 0.4684], ["Ga", 0.3333, 0.6667, 0.4684], ["Ga", 0.3333, 0.1667, 0.4684], ["Ga", 0.5, 0.5, 0.4684], ["Ga", 0.6667, 0.8333, 0.4684], ["Ga", 0.5, 0.0, 0.4684], ["Ga", 0.6667, 0.3333, 0.4684], ["Ga", 0.8333, 0.6667, 0.4684], ["Ga", 0.8333, 0.1667, 0.4684], ["N", 0.1667, 0.6667, 0.4552], ["N", 0.3333, 1.0, 0.4552], ["N", 0.1667, 0.1667, 0.4552], ["N", 0.3333, 0.5, 0.4552], ["N", 0.5, 0.8333, 0.4552], ["N", 0.5, 0.3333, 0.4552], ["N", 0.6667, 0.6667, 0.4552], ["N", 0.8333, 1.0, 0.4552], ["N", 0.6667, 0.1667, 0.4552], ["N", 0.8333, 0.5, 0.4552], ["N", 0.0, 0.8333, 0.4552], ["N", 1.0, 0.3333, 0.4552], ["Ga", 0.1667, 0.6667, 0.4152], ["Ga", 0.3333, 1.0, 0.4152], ["Ga", 0.1667, 0.1667, 0.4152], ["Ga", 0.3333, 0.5, 0.4152], ["Ga", 0.5, 0.8333, 0.4152], ["Ga", 0.5, 0.3333, 0.4152], ["Ga", 0.6667, 0.6667, 0.4152], ["Ga", 0.8333, 1.0, 0.4152], ["Ga", 0.6667, 0.1667, 0.4152], ["Ga", 0.8333, 0.5, 0.4152], ["Ga", 0.0, 0.8333, 0.4152], ["Ga", 1.0, 0.3333, 0.4152], ["N", 0.0, 0.5, 0.402], ["N", 0.1667, 0.8333, 0.402], ["N", 0.0, 0.0, 0.402], ["N", 0.1667, 0.3333, 0.402], ["N", 0.3333, 0.6667, 0.402], ["N", 0.3333, 0.1667, 0.402], ["N", 0.5, 0.5, 0.402], ["N", 0.6667, 0.8333, 0.402], ["N", 0.5, 0.0, 0.402], ["N", 0.6667, 0.3333, 0.402], ["N", 0.8333, 0.6667, 0.402], ["N", 0.8333, 0.1667, 0.402], ["Ga", 0.0, 0.5, 0.362], ["Ga", 0.1667, 0.8333, 0.362], ["Ga", 0.0, 0.0, 0.362], ["Ga", 0.1667, 0.3333, 0.362], ["Ga", 0.3333, 0.6667, 0.362], ["Ga", 0.3333, 0.1667, 0.362], ["Ga", 0.5, 0.5, 0.362], ["Ga", 0.6667, 0.8333, 0.362], ["Ga", 0.5, 0.0, 0.362], ["Ga", 0.6667, 0.3333, 0.362], ["Ga", 0.8333, 0.6667, 0.362], ["Ga", 0.8333, 0.1667, 0.362], ["N", 0.1667, 0.6667, 0.3488], ["N", 0.3333, 1.0, 0.3488], ["N", 0.1667, 0.1667, 0.3488], ["N", 0.3333, 0.5, 0.3488], ["N", 0.5, 0.8333, 0.3488], ["N", 0.5, 0.3333, 0.3488], ["N", 0.6667, 0.6667, 0.3488], ["N", 0.8333, 1.0, 0.3488], ["N", 0.6667, 0.1667, 0.3488], ["N", 0.8333, 0.5, 0.3488], ["N", 0.0, 0.8333, 0.3488], ["N", 1.0, 0.3333, 0.3488], ["H", 0.3333, 1.0, 0.3279], ["H", 0.1667, 0.1667, 0.3279], ["H", 0.3333, 0.5, 0.3279], ["H", 0.5, 0.8333, 0.3279], ["H", 0.6667, 0.6667, 0.3279], ["H", 0.6667, 0.1667, 0.3279], ["H", 0.8333, 0.5, 0.3279], ["H", 0.0, 0.8333, 0.3279], ["H", 1.0, 0.3333, 0.3279], ["Ga", 0.9949, 0.4903, 0.9976], ["Ga", 0.155, 0.8233, 0.9981], ["Ga", 0.9989, 0.0008, 0.9975], ["Ga", 0.1702, 0.3365, 0.9998], ["Ga", 0.3293, 0.6673, 0.9967], ["Ga", 0.3282, 0.1623, 0.0093], ["Ga", 0.5035, 0.496, 0.0026], ["Ga", 0.6589, 0.8288, 0.9988], ["Ga", 0.4912, 0.0077, 0.9985], ["Ga", 0.6635, 0.3292, 0.011], ["Ga", 0.832, 0.6658, 0.0011], ["Ga", 0.8244, 0.1584, 0.9982], ["N", 0.1603, 0.6592, 0.0116], ["N", 0.3218, 0.9917, 0.0139], ["N", 0.1628, 0.1661, 0.0134], ["N", 0.3369, 0.5047, 0.0125], ["N", 0.4942, 0.8378, 0.0109], ["N", 0.4954, 0.3264, 0.0171], ["N", 0.666, 0.6669, 0.0138], ["N", 0.8296, 0.9948, 0.0118], ["N", 0.6621, 0.1613, 0.0141], ["N", 0.832, 0.4972, 0.0137], ["N", 0.997, 0.8346, 0.0128], ["N", 0.9958, 0.3258, 0.0121], ["Ga", 0.1665, 0.6656, 0.0521], ["Ga", 0.332, 0.996, 0.0542], ["Ga", 0.1629, 0.1663, 0.0541], ["Ga", 0.3333, 0.5016, 0.0528], ["Ga", 0.4989, 0.833, 0.052], ["Ga", 0.4989, 0.3341, 0.0568], ["Ga", 0.6675, 0.6682, 0.0535], ["Ga", 0.8329, 0.9988, 0.0523], ["Ga", 0.6666, 0.1623, 0.0545], ["Ga", 0.8371, 0.5031, 0.0544], ["Ga", 0.0008, 0.8348, 0.0528], ["Ga", 0.999, 0.3324, 0.0524], ["N", 0.0, 0.5, 0.0663], ["N", 0.1667, 0.8333, 0.0663], ["N", 0.0, 0.0, 0.0663], ["N", 0.1667, 0.3333, 0.0663], ["N", 0.3333, 0.6667, 0.0663], ["N", 0.3333, 0.1667, 0.0663], ["N", 0.5, 0.5, 0.0663], ["N", 0.6667, 0.8333, 0.0663], ["N", 0.5, 0.0, 0.0663], ["N", 0.6667, 0.3333, 0.0663], ["N", 0.8333, 0.6667, 0.0663], ["N", 0.8333, 0.1667, 0.0663], ["Ga", 0.0, 0.5, 0.1064], ["Ga", 0.1667, 0.8333, 0.1064], ["Ga", 0.0, 0.0, 0.1064], ["Ga", 0.1667, 0.3333, 0.1064], ["Ga", 0.3333, 0.6667, 0.1064], ["Ga", 0.3333, 0.1667, 0.1064], ["Ga", 0.5, 0.5, 0.1064], ["Ga", 0.6667, 0.8333, 0.1064], ["Ga", 0.5, 0.0, 0.1064], ["Ga", 0.6667, 0.3333, 0.1064], ["Ga", 0.8333, 0.6667, 0.1064], ["Ga", 0.8333, 0.1667, 0.1064], ["N", 0.1667, 0.6667, 0.1195], ["N", 0.3333, 1.0, 0.1195], ["N", 0.1667, 0.1667, 0.1195], ["N", 0.3333, 0.5, 0.1195], ["N", 0.5, 0.8333, 0.1195], ["N", 0.5, 0.3333, 0.1195], ["N", 0.6667, 0.6667, 0.1195], ["N", 0.8333, 1.0, 0.1195], ["N", 0.6667, 0.1667, 0.1195], ["N", 0.8333, 0.5, 0.1195], ["N", 0.0, 0.8333, 0.1195], ["N", 1.0, 0.3333, 0.1195], ["Ga", 0.1667, 0.6667, 0.1596], ["Ga", 0.3333, 1.0, 0.1596], ["Ga", 0.1667, 0.1667, 0.1596], ["Ga", 0.3333, 0.5, 0.1596], ["Ga", 0.5, 0.8333, 0.1596], ["Ga", 0.5, 0.3333, 0.1596], ["Ga", 0.6667, 0.6667, 0.1596], ["Ga", 0.8333, 1.0, 0.1596], ["Ga", 0.6667, 0.1667, 0.1596], ["Ga", 0.8333, 0.5, 0.1596], ["Ga", 0.0, 0.8333, 0.1596], ["Ga", 1.0, 0.3333, 0.1596], ["N", 0.0, 0.5, 0.1727], ["N", 0.1667, 0.8333, 0.1727], ["N", 0.0, 0.0, 0.1727], ["N", 0.1667, 0.3333, 0.1727], ["N", 0.3333, 0.6667, 0.1727], ["N", 0.3333, 0.1667, 0.1727], ["N", 0.5, 0.5, 0.1727], ["N", 0.6667, 0.8333, 0.1727], ["N", 0.5, 0.0, 0.1727], ["N", 0.6667, 0.3333, 0.1727], ["N", 0.8333, 0.6667, 0.1727], ["N", 0.8333, 0.1667, 0.1727], ["Ga", 0.0, 0.5, 0.2128], ["Ga", 0.1667, 0.8333, 0.2128], ["Ga", 0.0, 0.0, 0.2128], ["Ga", 0.1667, 0.3333, 0.2128], ["Ga", 0.3333, 0.6667, 0.2128], ["Ga", 0.3333, 0.1667, 0.2128], ["Ga", 0.5, 0.5, 0.2128], ["Ga", 0.6667, 0.8333, 0.2128], ["Ga", 0.5, 0.0, 0.2128], ["Ga", 0.6667, 0.3333, 0.2128], ["Ga", 0.8333, 0.6667, 0.2128], ["Ga", 0.8333, 0.1667, 0.2128], ["N", 0.1667, 0.6667, 0.2259], ["N", 0.3333, 1.0, 0.2259], ["N", 0.1667, 0.1667, 0.2259], ["N", 0.3333, 0.5, 0.2259], ["N", 0.5, 0.8333, 0.2259], ["N", 0.5, 0.3333, 0.2259], ["N", 0.6667, 0.6667, 0.2259], ["N", 0.8333, 1.0, 0.2259], ["N", 0.6667, 0.1667, 0.2259], ["N", 0.8333, 0.5, 0.2259], ["N", 0.0, 0.8333, 0.2259], ["N", 1.0, 0.3333, 0.2259], ["H", 0.3333, 1.0, 0.2468], ["H", 0.1667, 0.1667, 0.2468], ["H", 0.3333, 0.5, 0.2468], ["H", 0.5, 0.8333, 0.2468], ["H", 0.6667, 0.6667, 0.2468], ["H", 0.6667, 0.1667, 0.2468], ["H", 0.8333, 0.5, 0.2468], ["H", 0.0, 0.8333, 0.2468], ["H", 1.0, 0.3333, 0.2468], ["O", 0.4465, 0.155, 0.8602], ["O", 0.9601, 0.124, 0.8001], ["Nd", 0.1826, 0.3145, 0.8102], ["Nd", 0.8141, 0.934, 0.6385], ["O", 0.03, 0.4371, 0.7152], ["Nd", 0.4425, 0.8894, 0.7883], ["O", 0.1468, 0.4464, 0.9085], ["Nd", 0.6416, 0.6625, 0.818], ["O", 0.8898, 0.8112, 0.894], ["O", 0.8255, 0.8919, 0.7158], ["O", 0.7638, 0.5288, 0.8337], ["Nd", 0.0056, 0.6205, 0.8233], ["O", 0.5227, 0.2975, 0.6616], ["O", 0.0205, 0.9928, 0.6143], ["O", 0.9639, 0.7488, 0.6677], ["O", 0.1779, 0.0406, 0.8905], ["O", 0.5046, 0.4928, 0.6158], ["O", 0.6355, 0.3472, 0.7295], ["O", 0.6348, 0.8016, 0.9611], ["Nd", 0.2668, 0.9116, 0.8665], ["O", 0.5768, 0.5952, 0.7271], ["O", 0.5908, 0.1526, 0.7893], ["O", 0.9669, 0.4627, 0.9604], ["O", 0.7405, 0.8606, 0.8457], ["O", 0.5153, 0.8103, 0.8935], ["Nd", 0.7116, 0.5165, 0.6432], ["O", 0.6497, 0.5699, 0.921], ["Nd", 0.4178, 0.5626, 0.7641], ["Nd", 0.7469, 0.5891, 0.8796], ["Nd", 0.2516, 0.0357, 0.9374], ["O", 0.5285, 0.4484, 0.9684], ["O", 0.8479, 0.4028, 0.6703], ["O", 0.1499, 0.4169, 0.7675], ["Nd", 0.8532, 0.2637, 0.7924], ["O", 0.8073, 0.1228, 0.6134], ["O", 0.1839, 0.7564, 0.7929], ["O", 0.0684, 0.0397, 0.7489], ["Nd", 0.2166, 0.2207, 0.6405], ["Nd", 0.1259, 0.9419, 0.788], ["O", 0.0995, 0.758, 0.7199], ["O", 0.8559, 0.4788, 0.9051], ["Nd", 0.0912, 0.2691, 0.7304], ["Nd", 0.3396, 0.2778, 0.8773], ["O", 0.7531, 0.2235, 0.8411], ["Nd", 0.5843, 0.782, 0.7043], ["Nd", 0.9784, 0.9931, 0.8624], ["O", 0.0852, 0.5867, 0.6336], ["O", 0.8511, 0.1695, 0.7461], ["Nd", 0.6557, 0.9967, 0.8629], ["Nd", 0.9779, 0.3531, 0.87], ["Nd", 0.3603, 0.6424, 0.8592], ["Nd", 0.8232, 0.8109, 0.938], ["Nd", 0.832, 0.952, 0.7642], ["Nd", 0.994, 0.2369, 0.9373], ["Nd", 0.4229, 0.2121, 0.7595], ["Nd", 0.412, 0.6204, 0.6415], ["Nd", 0.0455, 0.9277, 0.705], ["O", 0.3584, 0.72, 0.6805], ["Nd", 0.1227, 0.6075, 0.7535], ["O", 0.8548, 0.6824, 0.6122], ["Nd", 0.101, 0.8184, 0.63], ["O", 0.1488, 0.6505, 0.8643], ["O", 0.8396, 0.6483, 0.964], ["O", 0.5868, 0.05, 0.6899], ["O", 0.3376, 0.9794, 0.7583], ["O", 0.3751, 0.7367, 0.745], ["O", 0.1621, 0.3548, 0.6136], ["O", 0.3179, 0.4127, 0.6694], ["O", 0.328, 0.6723, 0.958], ["O", 0.1469, 0.8205, 0.9609], ["O", 0.4676, 0.0508, 0.9626], ["Nd", 0.4983, 0.1093, 0.6431], ["O", 0.9895, 0.1522, 0.6608], ["O", 0.195, 0.3419, 0.9629], ["O", 0.0159, 0.019, 0.9593], ["O", 0.3096, 0.1199, 0.7099], ["O", 0.7035, 0.3346, 0.6144], ["O", 0.3311, 0.8345, 0.597], ["O", 0.2743, 0.9457, 0.6626], ["O", 0.5076, 0.5147, 0.8616], ["O", 0.4372, 0.8651, 0.8386], ["O", 0.7937, 0.1385, 0.9613], ["Nd", 0.0824, 0.608, 0.6812], ["O", 0.0332, 0.4166, 0.8243], ["Nd", 0.1163, 0.6325, 0.9286], ["Nd", 0.359, 0.931, 0.7088], ["O", 0.574, 0.4685, 0.7837], ["O", 0.902, 0.4921, 0.7769], ["O", 0.0764, 0.8736, 0.8362], ["O", 0.3374, 0.126, 0.6124], ["Nd", 0.4518, 0.3686, 0.7001], ["Nd", 0.7555, 0.5655, 0.7541], ["Nd", 0.9463, 0.33, 0.6359], ["O", 0.6058, 0.8008, 0.7824], ["O", 0.1335, 0.2577, 0.8565], ["O", 0.3002, 0.8781, 0.9132], ["O", 0.6272, 0.7087, 0.664], ["O", 0.3827, 0.5675, 0.8143], ["Nd", 0.4053, 0.4948, 0.9385], ["O", 0.6147, 0.814, 0.6116], ["Nd", 0.7216, 0.4321, 0.9445], ["O", 0.3694, 0.2798, 0.9224], ["Nd", 0.7648, 0.2594, 0.7095], ["Nd", 0.5832, 0.285, 0.8253], ["Nd", 0.5027, 0.8894, 0.9373], ["O", 0.3228, 0.3471, 0.7407], ["O", 0.3004, 0.1767, 0.8015], ["O", 0.8705, 0.7685, 0.7826], ["O", 0.8728, 0.124, 0.891]]}, "structure_after_r2scan": {"lattice_angstrom": [[9.567, 5.524, 0.0], [-9.567, 5.524, 0.0], [0.0, 0.0, 48.815]], "sites_fractional": [["Ga", 0.9965, 0.4951, 0.5703], ["Ga", 0.1865, 0.8358, 0.5687], ["Ga", 0.007, 0.9981, 0.5769], ["Ga", 0.173, 0.3346, 0.5785], ["Ga", 0.3338, 0.6821, 0.5739], ["Ga", 0.3375, 0.1671, 0.5761], ["Ga", 0.5072, 0.5033, 0.5796], ["Ga", 0.6638, 0.8293, 0.5756], ["Ga", 0.4844, 0.9813, 0.5727], ["Ga", 0.664, 0.3268, 0.5768], ["Ga", 0.8399, 0.6658, 0.5751], ["Ga", 0.8281, 0.1546, 0.5789], ["N", 0.1609, 0.6571, 0.5592], ["N", 0.3387, 0.009, 0.5582], ["N", 0.1699, 0.1687, 0.5631], ["N", 0.3369, 0.5082, 0.5651], ["N", 0.5037, 0.8303, 0.559], ["N", 0.5021, 0.336, 0.563], ["N", 0.6722, 0.6662, 0.5626], ["N", 0.8376, 0.9963, 0.5631], ["N", 0.6614, 0.1552, 0.5641], ["N", 0.8301, 0.4928, 0.5613], ["N", 0.0114, 0.8334, 0.5619], ["N", 0.9982, 0.3269, 0.5644], ["Ga", 0.1664, 0.665, 0.5195], ["Ga", 0.3352, 0.0033, 0.5196], ["Ga", 0.1672, 0.1666, 0.5228], ["Ga", 0.3348, 0.501, 0.5234], ["Ga", 0.5013, 0.8332, 0.5203], ["Ga", 0.5002, 0.3342, 0.5229], ["Ga", 0.6663, 0.6661, 0.5227], ["Ga", 0.8338, 0.9992, 0.5229], ["Ga", 0.6663, 0.1652, 0.5229], ["Ga", 0.8314, 0.4991, 0.5213], ["Ga", 0.0003, 0.8339, 0.5217], ["Ga", 0.9999, 0.3304, 0.5225], ["N", 0.0, 0.5, 0.5085], ["N", 0.1667, 0.8333, 0.5085], ["N", 0.0, 0.0, 0.5085], ["N", 0.1667, 0.3333, 0.5085], ["N", 0.3333, 0.6667, 0.5085], ["N", 0.3333, 0.1667, 0.5085], ["N", 0.5, 0.5, 0.5085], ["N", 0.6667, 0.8333, 0.5085], ["N", 0.5, 0.0, 0.5085], ["N", 0.6667, 0.3333, 0.5085], ["N", 0.8333, 0.6667, 0.5085], ["N", 0.8333, 0.1667, 0.5085], ["Ga", 0.0, 0.5, 0.4684], ["Ga", 0.1667, 0.8333, 0.4684], ["Ga", 0.0, 0.0, 0.4684], ["Ga", 0.1667, 0.3333, 0.4684], ["Ga", 0.3333, 0.6667, 0.4684], ["Ga", 0.3333, 0.1667, 0.4684], ["Ga", 0.5, 0.5, 0.4684], ["Ga", 0.6667, 0.8333, 0.4684], ["Ga", 0.5, 0.0, 0.4684], ["Ga", 0.6667, 0.3333, 0.4684], ["Ga", 0.8333, 0.6667, 0.4684], ["Ga", 0.8333, 0.1667, 0.4684], ["N", 0.1667, 0.6667, 0.4552], ["N", 0.3333, 1.0, 0.4552], ["N", 0.1667, 0.1667, 0.4552], ["N", 0.3333, 0.5, 0.4552], ["N", 0.5, 0.8333, 0.4552], ["N", 0.5, 0.3333, 0.4552], ["N", 0.6667, 0.6667, 0.4552], ["N", 0.8333, 1.0, 0.4552], ["N", 0.6667, 0.1667, 0.4552], ["N", 0.8333, 0.5, 0.4552], ["N", 0.0, 0.8333, 0.4552], ["N", 1.0, 0.3333, 0.4552], ["Ga", 0.1667, 0.6667, 0.4152], ["Ga", 0.3333, 1.0, 0.4152], ["Ga", 0.1667, 0.1667, 0.4152], ["Ga", 0.3333, 0.5, 0.4152], ["Ga", 0.5, 0.8333, 0.4152], ["Ga", 0.5, 0.3333, 0.4152], ["Ga", 0.6667, 0.6667, 0.4152], ["Ga", 0.8333, 1.0, 0.4152], ["Ga", 0.6667, 0.1667, 0.4152], ["Ga", 0.8333, 0.5, 0.4152], ["Ga", 0.0, 0.8333, 0.4152], ["Ga", 1.0, 0.3333, 0.4152], ["N", 0.0, 0.5, 0.402], ["N", 0.1667, 0.8333, 0.402], ["N", 0.0, 0.0, 0.402], ["N", 0.1667, 0.3333, 0.402], ["N", 0.3333, 0.6667, 0.402], ["N", 0.3333, 0.1667, 0.402], ["N", 0.5, 0.5, 0.402], ["N", 0.6667, 0.8333, 0.402], ["N", 0.5, 0.0, 0.402], ["N", 0.6667, 0.3333, 0.402], ["N", 0.8333, 0.6667, 0.402], ["N", 0.8333, 0.1667, 0.402], ["Ga", 0.0, 0.5, 0.362], ["Ga", 0.1667, 0.8333, 0.362], ["Ga", 0.0, 0.0, 0.362], ["Ga", 0.1667, 0.3333, 0.362], ["Ga", 0.3333, 0.6667, 0.362], ["Ga", 0.3333, 0.1667, 0.362], ["Ga", 0.5, 0.5, 0.362], ["Ga", 0.6667, 0.8333, 0.362], ["Ga", 0.5, 0.0, 0.362], ["Ga", 0.6667, 0.3333, 0.362], ["Ga", 0.8333, 0.6667, 0.362], ["Ga", 0.8333, 0.1667, 0.362], ["N", 0.1667, 0.6667, 0.3488], ["N", 0.3333, 1.0, 0.3488], ["N", 0.1667, 0.1667, 0.3488], ["N", 0.3333, 0.5, 0.3488], ["N", 0.5, 0.8333, 0.3488], ["N", 0.5, 0.3333, 0.3488], ["N", 0.6667, 0.6667, 0.3488], ["N", 0.8333, 1.0, 0.3488], ["N", 0.6667, 0.1667, 0.3488], ["N", 0.8333, 0.5, 0.3488], ["N", 0.0, 0.8333, 0.3488], ["N", 1.0, 0.3333, 0.3488], ["H", 0.3333, 1.0, 0.3279], ["H", 0.1667, 0.1667, 0.3279], ["H", 0.3333, 0.5, 0.3279], ["H", 0.5, 0.8333, 0.3279], ["H", 0.6667, 0.6667, 0.3279], ["H", 0.6667, 0.1667, 0.3279], ["H", 0.8333, 0.5, 0.3279], ["H", 0.0, 0.8333, 0.3279], ["H", 1.0, 0.3333, 0.3279], ["Ga", 0.9945, 0.497, 0.9973], ["Ga", 0.1585, 0.8263, 0.9971], ["Ga", 0.0047, 0.0037, 0.9969], ["Ga", 0.1711, 0.3416, 0.9992], ["Ga", 0.3301, 0.6666, 0.9956], ["Ga", 0.3307, 0.1666, 0.0074], ["Ga", 0.5038, 0.4985, 0.0007], ["Ga", 0.6588, 0.8351, 0.9985], ["Ga", 0.4927, 0.0084, 0.9969], ["Ga", 0.6654, 0.3318, 0.0088], ["Ga", 0.8336, 0.6737, 0.0018], ["Ga", 0.8362, 0.1657, 0.9962], ["N", 0.163, 0.6624, 0.0114], ["N", 0.3258, 0.9968, 0.0131], ["N", 0.1654, 0.1705, 0.013], ["N", 0.3392, 0.5069, 0.0125], ["N", 0.4926, 0.839, 0.0111], ["N", 0.4979, 0.33, 0.0162], ["N", 0.6642, 0.6706, 0.0135], ["N", 0.8341, 0.9988, 0.0113], ["N", 0.6672, 0.1645, 0.0121], ["N", 0.8309, 0.5022, 0.0138], ["N", 0.0026, 0.8391, 0.0131], ["N", 0.9988, 0.3335, 0.012], ["Ga", 0.1669, 0.6659, 0.0516], ["Ga", 0.3322, 0.9967, 0.0533], ["Ga", 0.1635, 0.1668, 0.0535], ["Ga", 0.3339, 0.5021, 0.0523], ["Ga", 0.4981, 0.8329, 0.0515], ["Ga", 0.4992, 0.3343, 0.0558], ["Ga", 0.6664, 0.6682, 0.053], ["Ga", 0.8336, 0.9994, 0.0516], ["Ga", 0.6671, 0.1627, 0.0531], ["Ga", 0.8363, 0.5029, 0.054], ["Ga", 0.0019, 0.8357, 0.0526], ["Ga", 0.9993, 0.3334, 0.0519], ["N", 0.0, 0.5, 0.0663], ["N", 0.1667, 0.8333, 0.0663], ["N", 0.0, 0.0, 0.0663], ["N", 0.1667, 0.3333, 0.0663], ["N", 0.3333, 0.6667, 0.0663], ["N", 0.3333, 0.1667, 0.0663], ["N", 0.5, 0.5, 0.0663], ["N", 0.6667, 0.8333, 0.0663], ["N", 0.5, 0.0, 0.0663], ["N", 0.6667, 0.3333, 0.0663], ["N", 0.8333, 0.6667, 0.0663], ["N", 0.8333, 0.1667, 0.0663], ["Ga", 0.0, 0.5, 0.1064], ["Ga", 0.1667, 0.8333, 0.1064], ["Ga", 0.0, 0.0, 0.1064], ["Ga", 0.1667, 0.3333, 0.1064], ["Ga", 0.3333, 0.6667, 0.1064], ["Ga", 0.3333, 0.1667, 0.1064], ["Ga", 0.5, 0.5, 0.1064], ["Ga", 0.6667, 0.8333, 0.1064], ["Ga", 0.5, 0.0, 0.1064], ["Ga", 0.6667, 0.3333, 0.1064], ["Ga", 0.8333, 0.6667, 0.1064], ["Ga", 0.8333, 0.1667, 0.1064], ["N", 0.1667, 0.6667, 0.1195], ["N", 0.3333, 1.0, 0.1195], ["N", 0.1667, 0.1667, 0.1195], ["N", 0.3333, 0.5, 0.1195], ["N", 0.5, 0.8333, 0.1195], ["N", 0.5, 0.3333, 0.1195], ["N", 0.6667, 0.6667, 0.1195], ["N", 0.8333, 1.0, 0.1195], ["N", 0.6667, 0.1667, 0.1195], ["N", 0.8333, 0.5, 0.1195], ["N", 0.0, 0.8333, 0.1195], ["N", 1.0, 0.3333, 0.1195], ["Ga", 0.1667, 0.6667, 0.1596], ["Ga", 0.3333, 1.0, 0.1596], ["Ga", 0.1667, 0.1667, 0.1596], ["Ga", 0.3333, 0.5, 0.1596], ["Ga", 0.5, 0.8333, 0.1596], ["Ga", 0.5, 0.3333, 0.1596], ["Ga", 0.6667, 0.6667, 0.1596], ["Ga", 0.8333, 1.0, 0.1596], ["Ga", 0.6667, 0.1667, 0.1596], ["Ga", 0.8333, 0.5, 0.1596], ["Ga", 0.0, 0.8333, 0.1596], ["Ga", 1.0, 0.3333, 0.1596], ["N", 0.0, 0.5, 0.1727], ["N", 0.1667, 0.8333, 0.1727], ["N", 0.0, 0.0, 0.1727], ["N", 0.1667, 0.3333, 0.1727], ["N", 0.3333, 0.6667, 0.1727], ["N", 0.3333, 0.1667, 0.1727], ["N", 0.5, 0.5, 0.1727], ["N", 0.6667, 0.8333, 0.1727], ["N", 0.5, 0.0, 0.1727], ["N", 0.6667, 0.3333, 0.1727], ["N", 0.8333, 0.6667, 0.1727], ["N", 0.8333, 0.1667, 0.1727], ["Ga", 0.0, 0.5, 0.2128], ["Ga", 0.1667, 0.8333, 0.2128], ["Ga", 0.0, 0.0, 0.2128], ["Ga", 0.1667, 0.3333, 0.2128], ["Ga", 0.3333, 0.6667, 0.2128], ["Ga", 0.3333, 0.1667, 0.2128], ["Ga", 0.5, 0.5, 0.2128], ["Ga", 0.6667, 0.8333, 0.2128], ["Ga", 0.5, 0.0, 0.2128], ["Ga", 0.6667, 0.3333, 0.2128], ["Ga", 0.8333, 0.6667, 0.2128], ["Ga", 0.8333, 0.1667, 0.2128], ["N", 0.1667, 0.6667, 0.2259], ["N", 0.3333, 1.0, 0.2259], ["N", 0.1667, 0.1667, 0.2259], ["N", 0.3333, 0.5, 0.2259], ["N", 0.5, 0.8333, 0.2259], ["N", 0.5, 0.3333, 0.2259], ["N", 0.6667, 0.6667, 0.2259], ["N", 0.8333, 1.0, 0.2259], ["N", 0.6667, 0.1667, 0.2259], ["N", 0.8333, 0.5, 0.2259], ["N", 0.0, 0.8333, 0.2259], ["N", 1.0, 0.3333, 0.2259], ["H", 0.3333, 1.0, 0.2468], ["H", 0.1667, 0.1667, 0.2468], ["H", 0.3333, 0.5, 0.2468], ["H", 0.5, 0.8333, 0.2468], ["H", 0.6667, 0.6667, 0.2468], ["H", 0.6667, 0.1667, 0.2468], ["H", 0.8333, 0.5, 0.2468], ["H", 0.0, 0.8333, 0.2468], ["H", 1.0, 0.3333, 0.2468], ["O", 0.4783, 0.1724, 0.8614], ["O", 0.9796, 0.1476, 0.7942], ["Nd", 0.2024, 0.3212, 0.8056], ["Nd", 0.8178, 0.9352, 0.6401], ["O", 0.0537, 0.4477, 0.7104], ["Nd", 0.4706, 0.911, 0.7849], ["O", 0.1284, 0.4393, 0.9083], ["Nd", 0.6994, 0.6927, 0.8103], ["O", 0.91, 0.8423, 0.8972], ["O", 0.823, 0.9137, 0.7131], ["O", 0.7898, 0.55, 0.8356], ["Nd", 0.0412, 0.6411, 0.8209], ["O", 0.5169, 0.3061, 0.6612], ["O", 0.0095, 0.9679, 0.6143], ["O", 0.9728, 0.7507, 0.6657], ["O", 0.2026, 0.0368, 0.8862], ["O", 0.5202, 0.5095, 0.6167], ["O", 0.6558, 0.3664, 0.7269], ["O", 0.6342, 0.8284, 0.9611], ["Nd", 0.3015, 0.918, 0.8637], ["O", 0.5925, 0.6107, 0.7249], ["O", 0.6315, 0.1877, 0.7908], ["O", 0.9514, 0.4854, 0.9611], ["O", 0.7615, 0.836, 0.8485], ["O", 0.531, 0.8462, 0.8906], ["Nd", 0.7279, 0.5049, 0.6424], ["O", 0.6525, 0.6037, 0.9218], ["Nd", 0.4447, 0.5773, 0.7633], ["Nd", 0.7476, 0.6331, 0.8793], ["Nd", 0.2386, 0.0186, 0.9331], ["O", 0.5242, 0.447, 0.9666], ["O", 0.8548, 0.4025, 0.6671], ["O", 0.1837, 0.442, 0.7641], ["Nd", 0.8856, 0.2933, 0.7871], ["O", 0.8357, 0.1423, 0.6168], ["O", 0.2168, 0.7775, 0.7882], ["O", 0.0771, 0.0466, 0.7447], ["Nd", 0.2576, 0.2161, 0.6481], ["Nd", 0.156, 0.9584, 0.7818], ["O", 0.1215, 0.7814, 0.7178], ["O", 0.872, 0.5402, 0.9057], ["Nd", 0.123, 0.2862, 0.7287], ["Nd", 0.3534, 0.2785, 0.8752], ["O", 0.7939, 0.2313, 0.8441], ["Nd", 0.5826, 0.7943, 0.7054], ["Nd", 0.0107, 0.9928, 0.8615], ["O", 0.1215, 0.5744, 0.6346], ["O", 0.8779, 0.1964, 0.7428], ["Nd", 0.6949, 0.9977, 0.8612], ["Nd", 0.0185, 0.3496, 0.8651], ["Nd", 0.4022, 0.663, 0.8532], ["Nd", 0.818, 0.831, 0.9387], ["Nd", 0.8544, 0.9777, 0.76], ["Nd", 0.0275, 0.2245, 0.9328], ["Nd", 0.4813, 0.2527, 0.7659], ["Nd", 0.4183, 0.6237, 0.6433], ["Nd", 0.043, 0.9483, 0.7006], ["O", 0.356, 0.7431, 0.682], ["Nd", 0.1543, 0.6283, 0.7497], ["O", 0.8751, 0.6595, 0.611], ["Nd", 0.1099, 0.8312, 0.629], ["O", 0.1917, 0.663, 0.8572], ["O", 0.8422, 0.6792, 0.9649], ["O", 0.5913, 0.0761, 0.6877], ["O", 0.3747, 0.0213, 0.754], ["O", 0.4052, 0.7534, 0.7447], ["O", 0.1792, 0.3313, 0.6159], ["O", 0.3301, 0.4283, 0.6717], ["O", 0.3291, 0.663, 0.9571], ["O", 0.1566, 0.8201, 0.9602], ["O", 0.4689, 0.0455, 0.9607], ["Nd", 0.5187, 0.1264, 0.6424], ["O", 0.0174, 0.1334, 0.6656], ["O", 0.1996, 0.3559, 0.9629], ["O", 0.0341, 0.0194, 0.9586], ["O", 0.276, 0.1415, 0.6993], ["O", 0.6778, 0.3208, 0.6138], ["O", 0.3285, 0.8351, 0.5975], ["O", 0.2833, 0.9709, 0.6596], ["O", 0.4899, 0.5217, 0.8725], ["O", 0.4826, 0.8904, 0.8334], ["O", 0.8418, 0.1563, 0.9593], ["Nd", 0.1002, 0.6245, 0.6799], ["O", 0.0583, 0.4303, 0.8194], ["Nd", 0.1001, 0.6231, 0.9263], ["Nd", 0.3604, 0.9605, 0.7053], ["O", 0.6185, 0.501, 0.7795], ["O", 0.9331, 0.5207, 0.7719], ["O", 0.1103, 0.8806, 0.8331], ["O", 0.3394, 0.1258, 0.6122], ["Nd", 0.4673, 0.3836, 0.7023], ["Nd", 0.7878, 0.5927, 0.7489], ["Nd", 0.9998, 0.3244, 0.6426], ["O", 0.6348, 0.8254, 0.7804], ["O", 0.161, 0.2581, 0.8517], ["O", 0.2826, 0.8569, 0.9105], ["O", 0.6302, 0.7371, 0.6641], ["O", 0.4259, 0.568, 0.8117], ["Nd", 0.4021, 0.4925, 0.9349], ["O", 0.6257, 0.8323, 0.6117], ["Nd", 0.7379, 0.4733, 0.9434], ["O", 0.3174, 0.2678, 0.9207], ["Nd", 0.7815, 0.2755, 0.7077], ["Nd", 0.6478, 0.3016, 0.8322], ["Nd", 0.4779, 0.8738, 0.9351], ["O", 0.3538, 0.352, 0.7439], ["O", 0.3057, 0.1806, 0.7981], ["O", 0.8899, 0.7898, 0.779], ["O", 0.9133, 0.1253, 0.8867]]}, "definitions": "The barrier for holes is the channel's valence edge less the insulator's, and that for electrons is the insulator's conduction edge less the channel's. By our own rule, the glass's valence edge passes over one filled level for every 20 anions, which in oxides usually puts it 0.2 to 0.7 eV under the highest, and with nitrogen can put it further. Its conduction edge passes over up to as many empty levels that are spread over fewer than ten atoms.", "run_times": ["r²SCAN and HSE06 on the channel's crystal in our DFT code (4 atoms): 11 s on 16 vCPUs (Intel Xeon).", "melt, quench and vibrations of the glass with PET-MAD, 6 runs (95 atoms): 1,860 to 2,078 s each on 4 vCPUs (AMD EPYC).", "r²SCAN relaxation of the glass in our DFT code, 6 runs (95 atoms): 143 to 691 s each on 16 vCPUs (AMD EPYC, Intel Xeon).", "levels of the glass in our DFT code, once with HSE06 and twice with dielectric-dependent PBE0, 6 runs (95 atoms): 255 to 420 s each on 16 vCPUs (AMD EPYC, Intel Xeon).", "melt and quench of the insulator on the channel with PET-MAD, 10 runs (277 atoms): 751 to 1,693 s each on 16 vCPUs (AMD EPYC, Intel Xeon).", "r²SCAN relaxation of the stack in our DFT code, 10 runs (367 atoms): 500 to 1,508 s each on 16 vCPUs (AMD EPYC, Intel Xeon)."]}